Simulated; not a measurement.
{"series": "H, at the vacancy that Ga3 leaves in a stack of amorphous Al₂O₃ on amorphous InGa₃Zn₂O₈, and in stacks made from the same glass, by the channel's share of In among In and Ga", "what_changes": "the channel's share of In among In and Ga, and with it the glass's own bonds and built-in field, as it rearranged when its cations were replaced. So a change between members is partly an accident of this small cell, and needn't have the sign of the mean over a film", "about": "These values are gathered from the members' own records, and the series may have further members that aren't given here. A pair of members is compared in the methods that have both. The methods disagree on it if two put it in opposite orders, each by more than any stated margin, and it's otherwise too close to tell if one is within that margin. Signs are counted likewise. A percentage is null where the mean size is within the margin. Agreement between methods doesn't show that they're right.", "quantities": [{"quantity": "the binding energy against the free atoms or radicals, in eV, with the Fermi level at mid-gap in the material that each member names", "methods_and_checks": [{"for": ["25%: a vacancy of Ga, with amorphous InGa₃Zn₂O₈"], "about": "Plane-wave PAW DFT, with waves that fade out about a cutoff of 510 eV and end at 561, the one k-point (¼, ¼, ¼) and 0.01 eV of Gaussian smearing. The meta-GGA r²SCAN and the screened hybrid HSE06 each relaxed all the atoms, at a fixed lattice. The learned potential PET-MAD proposed the forms. Each defect is in its lowest held charge, and a group such as OH is whole unless a note says otherwise. A layer's band edges are calculated apart, in the same functional on a k-mesh, and lined up by the potential at its inner atoms. They are the bulk material's, and lack a thin layer's confinement, though a monolayer's are those of the lone sheet. A crystal's have r²SCAN's shift from spin–orbit coupling, which nothing else has, and a glass's lie in the tails of its bands. Against 10 measured activation energies of H₂'s reaction with dangling bonds and of the H's loss, with zero-point terms, HSE06 was 0.35 eV off on average (16% of their size). That missed our marks, but beat predicting no change between like cases. The others' mean misses were: HISS 0.36 eV (17%), r²SCAN 0.39 eV (18%). At the Si and Ge of a channel, its barriers counted from H₂ in the gas were on average 0.33 eV too low (21%), and its energies to free an H atom 0.48 eV too high (18%). Some of the measured barriers count from H₂ dissolved in the oxide, which could move that first error by 0.1 eV (6%) either way. Those are all in Si, SiGe, SiC or SiO₂, and no other material's, passivant's or step's energy was checked. r²SCAN's anharmonic X–H stretches were on average 2.6% from 12 measured ones, some of them on free surfaces. That failed our check, as it did no better between like cases than predicting no change. Against 10 measured levels of dangling bonds at Si and SiC under SiO₂, HSE06 was 0.58 eV off on average (28% of the gap). That failed our check, as it did no better between like cases than predicting no change. On Si its +1/0 levels were on average 0.31 eV too low (28%), and its 0/−1 levels 0.13 eV too high (12%). On SiC those of a C adatom over a second-layer C, which may not be the measured centre, were 2.01 eV too high (62%). Against 46 measured levels of main-group defects in bulk crystals, placed in the middle of such stacks' channels, HSE06 gave a value for 43, and was 0.13 eV off on average (7% of the gap). That missed our marks, but beat predicting no change between like cases. Against 24 measured levels of transition metals placed likewise, HSE06 was 0.18 eV off on average (13% of the gap). That passed our check. Against 9 measured levels in insulators, which are less surely assigned, HSE06 gave a value for 7, and was 0.54 eV off on average (8% of the insulator's calculated gap), mostly too low. That missed our marks, but beat predicting no change between like cases. Against 36 measured valence offsets at insulators, HSE06 was 0.73 eV off on average (36% of their size), mostly too low. That missed our marks, but beat predicting no change between like cases. HSE06's isotropic hyperfine couplings were a median of 22% from 9 measured ones. That missed our marks, but beat predicting no change between like cases."}, {"for": ["50%: a vacancy of Ga, with amorphous InGaZnO₄"], "about": "Plane-wave PAW DFT, with waves that fade out about a cutoff of 510 eV and end at 561, the one k-point (¼, ¼, ¼) and 0.01 eV of Gaussian smearing. The meta-GGA r²SCAN and the screened hybrid HSE06 each relaxed all the atoms, at a fixed lattice. The learned potential PET-MAD proposed the forms. Each defect is in its lowest held charge, and a group such as OH is whole unless a note says otherwise. A layer's band edges are calculated apart, in the same functional on a k-mesh, and lined up by the potential at its inner atoms. They are the bulk material's, and lack a thin layer's confinement, though a monolayer's are those of the lone sheet. A crystal's have r²SCAN's shift from spin–orbit coupling, which nothing else has, and a glass's lie in the tails of its bands. Against 10 measured activation energies of H₂'s reaction with dangling bonds and of the H's loss, with zero-point terms, HSE06 was 0.35 eV off on average (16% of their size). That missed our marks, but beat predicting no change between like cases. The others' mean misses were: HISS 0.36 eV (17%), r²SCAN 0.39 eV (18%). At the Si and Ge of a channel, its barriers counted from H₂ in the gas were on average 0.33 eV too low (21%), and its energies to free an H atom 0.48 eV too high (18%). Some of the measured barriers count from H₂ dissolved in the oxide, which could move that first error by 0.1 eV (6%) either way. Those are all in Si, SiGe, SiC or SiO₂, and no other material's, passivant's or step's energy was checked. r²SCAN's anharmonic X–H stretches were on average 2.6% from 12 measured ones, some of them on free surfaces. That failed our check, as it did no better between like cases than predicting no change. Against 10 measured levels of dangling bonds at Si and SiC under SiO₂, HSE06 was 0.58 eV off on average (28% of the gap). That failed our check, as it did no better between like cases than predicting no change. On Si its +1/0 levels were on average 0.31 eV too low (28%), and its 0/−1 levels 0.13 eV too high (12%). On SiC those of a C adatom over a second-layer C, which may not be the measured centre, were 2.01 eV too high (62%). Against 46 measured levels of main-group defects in bulk crystals, placed in the middle of such stacks' channels, HSE06 gave a value for 43, and was 0.13 eV off on average (7% of the gap). That missed our marks, but beat predicting no change between like cases. Against 24 measured levels of transition metals placed likewise, HSE06 was 0.18 eV off on average (13% of the gap). That passed our check. Against 9 measured levels in insulators, which are less surely assigned, HSE06 gave a value for 7, and was 0.54 eV off on average (8% of the insulator's calculated gap), mostly too low. That missed our marks, but beat predicting no change between like cases. Against 36 measured valence offsets at insulators, HSE06 was 0.73 eV off on average (36% of their size), mostly too low. That missed our marks, but beat predicting no change between like cases. HSE06's isotropic hyperfine couplings were a median of 22% from 9 measured ones. That missed our marks, but beat predicting no change between like cases. For amorphous Al₂O₃ on amorphous InGaZnO₄, the HSE06 barrier for holes from amorphous InGaZnO₄ into amorphous Al₂O₃, as a mean over its interfaces, is 1.21 eV (127%) under one laboratory's measurement, and has the opposite sign, so which side's band edge is the higher is probably wrong here."}], "members": [{"member": "25%: a vacancy of Ga, with amorphous InGa₃Zn₂O₈", "note": "Bare: In HSE06's charge −2 and −3 a neighbouring Zn has moved into the vacant site and left its own, which makes another defect. So a level between such a charge and another joins two different defects. Bare: In HSE06 these atoms have left their sites in the clean stack, by up to 2.0 Å: in charge 0 and −1, Zn47 and O138. The energies and levels of such a charge include that rearrangement. With the passivant: In HSE06's charge −1 and −2 a neighbouring Zn has moved into the vacant site and left its own, which makes another defect. So a level between such a charge and another joins two different defects. With the passivant: In HSE06 these atoms have left their sites in the clean stack, by up to 2.0 Å: in charge +1, O138 and O266; in charge 0, Zn47, O138 and O266. The energies and levels of such a charge include that rearrangement. With the passivant: In charge −1 and −2 the atoms ended in different forms in HSE06 and r²SCAN, so part of their difference is one of structure.", "HSE06": 4.45, "HISS": 4.63, "r²SCAN": 4.6}, {"member": "50%: a vacancy of Ga, with amorphous InGaZnO₄", "note": "At mid-gap HSE06 has the charge +1 when bare, and +2 with the passivant. In HSE06's charge +4 the passivant has left the defect's own atoms, and bonds to O246. In HSE06's charge +3 the passivant has left the defect's own atoms, and bonds to O224. In HSE06's charge +2 the passivant has left the defect's own atoms, and bonds to O224. In HSE06's charge +1 the passivant has left the defect's own atoms, and bonds to O224. In HSE06's charge 0 the passivant has left the defect's own atoms, and bonds to O246. In HSE06's charge −1 the passivant has left the defect's own atoms, and bonds to O224. Bare: In HSE06 these atoms have left their sites in the clean stack, by up to 2.6 Å: in charge +3 and +1, O268; in charge +2, O138, O266 and O268; in charge 0, O266. The energies and levels of such a charge include that rearrangement. Bare: In charge +2 and −3 the atoms ended in different forms in HSE06 and r²SCAN, so part of their difference is one of structure. Bare: In HSE06's charge +3 the stack has rebonded well beyond the defect, and an atom over 5 Å away has moved by over 1 Å. Its energy and levels include that rearrangement. Bare: In HSE06 the far atoms' potential fits the model of charge −3 poorly, so its correction is less sure. With the passivant: In HSE06 these atoms have left their sites in the clean stack, by up to 3.5 Å: in charge +4, Ga6, O266 and O268; in charge +3, Ga6 and O268; in charge +1, O266; in charge −1, Ga6. The energies and levels of such a charge include that rearrangement. With the passivant: In charge +4 the atoms ended in different forms in HSE06 and r²SCAN, so part of their difference is one of structure. With the passivant: In HSE06 the far atoms' potential fits the model of charge −1 poorly, so its correction is less sure.", "HSE06": 4.37, "HISS": 4.5, "r²SCAN": 4.59}], "agreement": {"margin": 0.05, "all methods": {"on_each_member's_sign": {"agree": 2, "disagree": 0}, "on_each_pair's_order": {"agree": 0, "disagree": 0, "too_close_to_tell": 1}}, "HISS against HSE06": {"on_each_member's_sign": {"agree": 2, "disagree": 0}, "on_each_pair's_order": {"agree": 1, "disagree": 0}, "mean_difference": 0.155, "mean_absolute_difference_as_percent_of_the_mean_size": 3.5, "mean_absolute_difference_in_changes_between_members_as_percent_of_their_mean_size": 62.5}, "r²SCAN against HSE06": {"on_each_member's_sign": {"agree": 2, "disagree": 0}, "on_each_pair's_order": {"agree": 0, "disagree": 0, "too_close_to_tell": 1}, "mean_difference": 0.185, "mean_absolute_difference_as_percent_of_the_mean_size": 4.2, "mean_absolute_difference_in_changes_between_members_as_percent_of_their_mean_size": 87.5}}}, {"quantity": "the energy that passivation takes up, in eV, with atoms exchanged with their elements and the Fermi level at mid-gap in the material that each member names", "methods_and_checks": [{"for": ["25%: a vacancy of Ga, with amorphous InGa₃Zn₂O₈"], "about": "Plane-wave PAW DFT, with waves that fade out about a cutoff of 510 eV and end at 561, the one k-point (¼, ¼, ¼) and 0.01 eV of Gaussian smearing. The meta-GGA r²SCAN and the screened hybrid HSE06 each relaxed all the atoms, at a fixed lattice. The learned potential PET-MAD proposed the forms. Each defect is in its lowest held charge, and a group such as OH is whole unless a note says otherwise. A layer's band edges are calculated apart, in the same functional on a k-mesh, and lined up by the potential at its inner atoms. They are the bulk material's, and lack a thin layer's confinement, though a monolayer's are those of the lone sheet. A crystal's have r²SCAN's shift from spin–orbit coupling, which nothing else has, and a glass's lie in the tails of its bands. Against 10 measured activation energies of H₂'s reaction with dangling bonds and of the H's loss, with zero-point terms, HSE06 was 0.35 eV off on average (16% of their size). That missed our marks, but beat predicting no change between like cases. The others' mean misses were: HISS 0.36 eV (17%), r²SCAN 0.39 eV (18%). At the Si and Ge of a channel, its barriers counted from H₂ in the gas were on average 0.33 eV too low (21%), and its energies to free an H atom 0.48 eV too high (18%). Some of the measured barriers count from H₂ dissolved in the oxide, which could move that first error by 0.1 eV (6%) either way. Those are all in Si, SiGe, SiC or SiO₂, and no other material's, passivant's or step's energy was checked. r²SCAN's anharmonic X–H stretches were on average 2.6% from 12 measured ones, some of them on free surfaces. That failed our check, as it did no better between like cases than predicting no change. Against 10 measured levels of dangling bonds at Si and SiC under SiO₂, HSE06 was 0.58 eV off on average (28% of the gap). That failed our check, as it did no better between like cases than predicting no change. On Si its +1/0 levels were on average 0.31 eV too low (28%), and its 0/−1 levels 0.13 eV too high (12%). On SiC those of a C adatom over a second-layer C, which may not be the measured centre, were 2.01 eV too high (62%). Against 46 measured levels of main-group defects in bulk crystals, placed in the middle of such stacks' channels, HSE06 gave a value for 43, and was 0.13 eV off on average (7% of the gap). That missed our marks, but beat predicting no change between like cases. Against 24 measured levels of transition metals placed likewise, HSE06 was 0.18 eV off on average (13% of the gap). That passed our check. Against 9 measured levels in insulators, which are less surely assigned, HSE06 gave a value for 7, and was 0.54 eV off on average (8% of the insulator's calculated gap), mostly too low. That missed our marks, but beat predicting no change between like cases. Against 36 measured valence offsets at insulators, HSE06 was 0.73 eV off on average (36% of their size), mostly too low. That missed our marks, but beat predicting no change between like cases. HSE06's isotropic hyperfine couplings were a median of 22% from 9 measured ones. That missed our marks, but beat predicting no change between like cases."}, {"for": ["50%: a vacancy of Ga, with amorphous InGaZnO₄"], "about": "Plane-wave PAW DFT, with waves that fade out about a cutoff of 510 eV and end at 561, the one k-point (¼, ¼, ¼) and 0.01 eV of Gaussian smearing. The meta-GGA r²SCAN and the screened hybrid HSE06 each relaxed all the atoms, at a fixed lattice. The learned potential PET-MAD proposed the forms. Each defect is in its lowest held charge, and a group such as OH is whole unless a note says otherwise. A layer's band edges are calculated apart, in the same functional on a k-mesh, and lined up by the potential at its inner atoms. They are the bulk material's, and lack a thin layer's confinement, though a monolayer's are those of the lone sheet. A crystal's have r²SCAN's shift from spin–orbit coupling, which nothing else has, and a glass's lie in the tails of its bands. Against 10 measured activation energies of H₂'s reaction with dangling bonds and of the H's loss, with zero-point terms, HSE06 was 0.35 eV off on average (16% of their size). That missed our marks, but beat predicting no change between like cases. The others' mean misses were: HISS 0.36 eV (17%), r²SCAN 0.39 eV (18%). At the Si and Ge of a channel, its barriers counted from H₂ in the gas were on average 0.33 eV too low (21%), and its energies to free an H atom 0.48 eV too high (18%). Some of the measured barriers count from H₂ dissolved in the oxide, which could move that first error by 0.1 eV (6%) either way. Those are all in Si, SiGe, SiC or SiO₂, and no other material's, passivant's or step's energy was checked. r²SCAN's anharmonic X–H stretches were on average 2.6% from 12 measured ones, some of them on free surfaces. That failed our check, as it did no better between like cases than predicting no change. Against 10 measured levels of dangling bonds at Si and SiC under SiO₂, HSE06 was 0.58 eV off on average (28% of the gap). That failed our check, as it did no better between like cases than predicting no change. On Si its +1/0 levels were on average 0.31 eV too low (28%), and its 0/−1 levels 0.13 eV too high (12%). On SiC those of a C adatom over a second-layer C, which may not be the measured centre, were 2.01 eV too high (62%). Against 46 measured levels of main-group defects in bulk crystals, placed in the middle of such stacks' channels, HSE06 gave a value for 43, and was 0.13 eV off on average (7% of the gap). That missed our marks, but beat predicting no change between like cases. Against 24 measured levels of transition metals placed likewise, HSE06 was 0.18 eV off on average (13% of the gap). That passed our check. Against 9 measured levels in insulators, which are less surely assigned, HSE06 gave a value for 7, and was 0.54 eV off on average (8% of the insulator's calculated gap), mostly too low. That missed our marks, but beat predicting no change between like cases. Against 36 measured valence offsets at insulators, HSE06 was 0.73 eV off on average (36% of their size), mostly too low. That missed our marks, but beat predicting no change between like cases. HSE06's isotropic hyperfine couplings were a median of 22% from 9 measured ones. That missed our marks, but beat predicting no change between like cases. For amorphous Al₂O₃ on amorphous InGaZnO₄, the HSE06 barrier for holes from amorphous InGaZnO₄ into amorphous Al₂O₃, as a mean over its interfaces, is 1.21 eV (127%) under one laboratory's measurement, and has the opposite sign, so which side's band edge is the higher is probably wrong here."}], "members": [{"member": "25%: a vacancy of Ga, with amorphous InGa₃Zn₂O₈", "note": "Bare: In HSE06's charge −2 and −3 a neighbouring Zn has moved into the vacant site and left its own, which makes another defect. So a level between such a charge and another joins two different defects. Bare: In HSE06 these atoms have left their sites in the clean stack, by up to 2.0 Å: in charge 0 and −1, Zn47 and O138. The energies and levels of such a charge include that rearrangement. With the passivant: In HSE06's charge −1 and −2 a neighbouring Zn has moved into the vacant site and left its own, which makes another defect. So a level between such a charge and another joins two different defects. With the passivant: In HSE06 these atoms have left their sites in the clean stack, by up to 2.0 Å: in charge +1, O138 and O266; in charge 0, Zn47, O138 and O266. The energies and levels of such a charge include that rearrangement. With the passivant: In charge −1 and −2 the atoms ended in different forms in HSE06 and r²SCAN, so part of their difference is one of structure.", "HSE06": -2.18, "HISS": -2.37, "r²SCAN": -2.27}, {"member": "50%: a vacancy of Ga, with amorphous InGaZnO₄", "note": "At mid-gap HSE06 has the charge +1 when bare, and +2 with the passivant. In HSE06's charge +4 the passivant has left the defect's own atoms, and bonds to O246. In HSE06's charge +3 the passivant has left the defect's own atoms, and bonds to O224. In HSE06's charge +2 the passivant has left the defect's own atoms, and bonds to O224. In HSE06's charge +1 the passivant has left the defect's own atoms, and bonds to O224. In HSE06's charge 0 the passivant has left the defect's own atoms, and bonds to O246. In HSE06's charge −1 the passivant has left the defect's own atoms, and bonds to O224. Bare: In HSE06 these atoms have left their sites in the clean stack, by up to 2.6 Å: in charge +3 and +1, O268; in charge +2, O138, O266 and O268; in charge 0, O266. The energies and levels of such a charge include that rearrangement. Bare: In charge +2 and −3 the atoms ended in different forms in HSE06 and r²SCAN, so part of their difference is one of structure. Bare: In HSE06's charge +3 the stack has rebonded well beyond the defect, and an atom over 5 Å away has moved by over 1 Å. Its energy and levels include that rearrangement. Bare: In HSE06 the far atoms' potential fits the model of charge −3 poorly, so its correction is less sure. With the passivant: In HSE06 these atoms have left their sites in the clean stack, by up to 3.5 Å: in charge +4, Ga6, O266 and O268; in charge +3, Ga6 and O268; in charge +1, O266; in charge −1, Ga6. The energies and levels of such a charge include that rearrangement. With the passivant: In charge +4 the atoms ended in different forms in HSE06 and r²SCAN, so part of their difference is one of structure. With the passivant: In HSE06 the far atoms' potential fits the model of charge −1 poorly, so its correction is less sure.", "HSE06": -2.11, "HISS": -2.24, "r²SCAN": -2.25}], "agreement": {"margin": 0.05, "all methods": {"on_each_member's_sign": {"agree": 2, "disagree": 0}, "on_each_pair's_order": {"agree": 0, "disagree": 0, "too_close_to_tell": 1}}, "HISS against HSE06": {"on_each_member's_sign": {"agree": 2, "disagree": 0}, "on_each_pair's_order": {"agree": 1, "disagree": 0}, "mean_difference": -0.16, "mean_absolute_difference_as_percent_of_the_mean_size": 7.5, "mean_absolute_difference_in_changes_between_members_as_percent_of_their_mean_size": 85.7}, "r²SCAN against HSE06": {"on_each_member's_sign": {"agree": 2, "disagree": 0}, "on_each_pair's_order": {"agree": 0, "disagree": 0, "too_close_to_tell": 1}, "mean_difference": -0.115, "mean_absolute_difference_as_percent_of_the_mean_size": 5.4, "mean_absolute_difference_in_changes_between_members_as_percent_of_their_mean_size": 71.4}}}, {"quantity": "the level +2/+1 with the passivant, in eV over the valence edge of the material that each member names", "methods_and_checks": [{"for": ["25%: a vacancy of Ga, with amorphous InGa₃Zn₂O₈"], "about": "Plane-wave PAW DFT, with waves that fade out about a cutoff of 510 eV and end at 561, the one k-point (¼, ¼, ¼) and 0.01 eV of Gaussian smearing. The meta-GGA r²SCAN and the screened hybrid HSE06 each relaxed all the atoms, at a fixed lattice. The learned potential PET-MAD proposed the forms. Each defect is in its lowest held charge, and a group such as OH is whole unless a note says otherwise. A layer's band edges are calculated apart, in the same functional on a k-mesh, and lined up by the potential at its inner atoms. They are the bulk material's, and lack a thin layer's confinement, though a monolayer's are those of the lone sheet. A crystal's have r²SCAN's shift from spin–orbit coupling, which nothing else has, and a glass's lie in the tails of its bands. Against 10 measured activation energies of H₂'s reaction with dangling bonds and of the H's loss, with zero-point terms, HSE06 was 0.35 eV off on average (16% of their size). That missed our marks, but beat predicting no change between like cases. The others' mean misses were: HISS 0.36 eV (17%), r²SCAN 0.39 eV (18%). At the Si and Ge of a channel, its barriers counted from H₂ in the gas were on average 0.33 eV too low (21%), and its energies to free an H atom 0.48 eV too high (18%). Some of the measured barriers count from H₂ dissolved in the oxide, which could move that first error by 0.1 eV (6%) either way. Those are all in Si, SiGe, SiC or SiO₂, and no other material's, passivant's or step's energy was checked. r²SCAN's anharmonic X–H stretches were on average 2.6% from 12 measured ones, some of them on free surfaces. That failed our check, as it did no better between like cases than predicting no change. Against 10 measured levels of dangling bonds at Si and SiC under SiO₂, HSE06 was 0.58 eV off on average (28% of the gap). That failed our check, as it did no better between like cases than predicting no change. On Si its +1/0 levels were on average 0.31 eV too low (28%), and its 0/−1 levels 0.13 eV too high (12%). On SiC those of a C adatom over a second-layer C, which may not be the measured centre, were 2.01 eV too high (62%). Against 46 measured levels of main-group defects in bulk crystals, placed in the middle of such stacks' channels, HSE06 gave a value for 43, and was 0.13 eV off on average (7% of the gap). That missed our marks, but beat predicting no change between like cases. Against 24 measured levels of transition metals placed likewise, HSE06 was 0.18 eV off on average (13% of the gap). That passed our check. Against 9 measured levels in insulators, which are less surely assigned, HSE06 gave a value for 7, and was 0.54 eV off on average (8% of the insulator's calculated gap), mostly too low. That missed our marks, but beat predicting no change between like cases. Against 36 measured valence offsets at insulators, HSE06 was 0.73 eV off on average (36% of their size), mostly too low. That missed our marks, but beat predicting no change between like cases. HSE06's isotropic hyperfine couplings were a median of 22% from 9 measured ones. That missed our marks, but beat predicting no change between like cases."}, {"for": ["50%: a vacancy of Ga, with amorphous InGaZnO₄"], "about": "Plane-wave PAW DFT, with waves that fade out about a cutoff of 510 eV and end at 561, the one k-point (¼, ¼, ¼) and 0.01 eV of Gaussian smearing. The meta-GGA r²SCAN and the screened hybrid HSE06 each relaxed all the atoms, at a fixed lattice. The learned potential PET-MAD proposed the forms. Each defect is in its lowest held charge, and a group such as OH is whole unless a note says otherwise. A layer's band edges are calculated apart, in the same functional on a k-mesh, and lined up by the potential at its inner atoms. They are the bulk material's, and lack a thin layer's confinement, though a monolayer's are those of the lone sheet. A crystal's have r²SCAN's shift from spin–orbit coupling, which nothing else has, and a glass's lie in the tails of its bands. Against 10 measured activation energies of H₂'s reaction with dangling bonds and of the H's loss, with zero-point terms, HSE06 was 0.35 eV off on average (16% of their size). That missed our marks, but beat predicting no change between like cases. The others' mean misses were: HISS 0.36 eV (17%), r²SCAN 0.39 eV (18%). At the Si and Ge of a channel, its barriers counted from H₂ in the gas were on average 0.33 eV too low (21%), and its energies to free an H atom 0.48 eV too high (18%). Some of the measured barriers count from H₂ dissolved in the oxide, which could move that first error by 0.1 eV (6%) either way. Those are all in Si, SiGe, SiC or SiO₂, and no other material's, passivant's or step's energy was checked. r²SCAN's anharmonic X–H stretches were on average 2.6% from 12 measured ones, some of them on free surfaces. That failed our check, as it did no better between like cases than predicting no change. Against 10 measured levels of dangling bonds at Si and SiC under SiO₂, HSE06 was 0.58 eV off on average (28% of the gap). That failed our check, as it did no better between like cases than predicting no change. On Si its +1/0 levels were on average 0.31 eV too low (28%), and its 0/−1 levels 0.13 eV too high (12%). On SiC those of a C adatom over a second-layer C, which may not be the measured centre, were 2.01 eV too high (62%). Against 46 measured levels of main-group defects in bulk crystals, placed in the middle of such stacks' channels, HSE06 gave a value for 43, and was 0.13 eV off on average (7% of the gap). That missed our marks, but beat predicting no change between like cases. Against 24 measured levels of transition metals placed likewise, HSE06 was 0.18 eV off on average (13% of the gap). That passed our check. Against 9 measured levels in insulators, which are less surely assigned, HSE06 gave a value for 7, and was 0.54 eV off on average (8% of the insulator's calculated gap), mostly too low. That missed our marks, but beat predicting no change between like cases. Against 36 measured valence offsets at insulators, HSE06 was 0.73 eV off on average (36% of their size), mostly too low. That missed our marks, but beat predicting no change between like cases. HSE06's isotropic hyperfine couplings were a median of 22% from 9 measured ones. That missed our marks, but beat predicting no change between like cases. For amorphous Al₂O₃ on amorphous InGaZnO₄, the HSE06 barrier for holes from amorphous InGaZnO₄ into amorphous Al₂O₃, as a mean over its interfaces, is 1.21 eV (127%) under one laboratory's measurement, and has the opposite sign, so which side's band edge is the higher is probably wrong here."}], "members": [{"member": "25%: a vacancy of Ga, with amorphous InGa₃Zn₂O₈", "note": "Bare: In HSE06's charge −2 and −3 a neighbouring Zn has moved into the vacant site and left its own, which makes another defect. So a level between such a charge and another joins two different defects. Bare: In HSE06 these atoms have left their sites in the clean stack, by up to 2.0 Å: in charge 0 and −1, Zn47 and O138. The energies and levels of such a charge include that rearrangement. With the passivant: In HSE06's charge −1 and −2 a neighbouring Zn has moved into the vacant site and left its own, which makes another defect. So a level between such a charge and another joins two different defects. With the passivant: In HSE06 these atoms have left their sites in the clean stack, by up to 2.0 Å: in charge +1, O138 and O266; in charge 0, Zn47, O138 and O266. The energies and levels of such a charge include that rearrangement. With the passivant: In charge −1 and −2 the atoms ended in different forms in HSE06 and r²SCAN, so part of their difference is one of structure.", "HSE06": 1.07, "HISS": 1.52, "TASK": 0.4, "r²SCAN": 0.23}, {"member": "50%: a vacancy of Ga, with amorphous InGaZnO₄", "note": "In HSE06 these two charges are never the lowest together. In HSE06's charge +4 the passivant has left the defect's own atoms, and bonds to O246. In HSE06's charge +3 the passivant has left the defect's own atoms, and bonds to O224. In HSE06's charge +2 the passivant has left the defect's own atoms, and bonds to O224. In HSE06's charge +1 the passivant has left the defect's own atoms, and bonds to O224. In HSE06's charge 0 the passivant has left the defect's own atoms, and bonds to O246. In HSE06's charge −1 the passivant has left the defect's own atoms, and bonds to O224. Bare: In HSE06 these atoms have left their sites in the clean stack, by up to 2.6 Å: in charge +3 and +1, O268; in charge +2, O138, O266 and O268; in charge 0, O266. The energies and levels of such a charge include that rearrangement. Bare: In charge +2 and −3 the atoms ended in different forms in HSE06 and r²SCAN, so part of their difference is one of structure. Bare: In HSE06's charge +3 the stack has rebonded well beyond the defect, and an atom over 5 Å away has moved by over 1 Å. Its energy and levels include that rearrangement. Bare: In HSE06 the far atoms' potential fits the model of charge −3 poorly, so its correction is less sure. With the passivant: In HSE06 these atoms have left their sites in the clean stack, by up to 3.5 Å: in charge +4, Ga6, O266 and O268; in charge +3, Ga6 and O268; in charge +1, O266; in charge −1, Ga6. The energies and levels of such a charge include that rearrangement. With the passivant: In charge +4 the atoms ended in different forms in HSE06 and r²SCAN, so part of their difference is one of structure. With the passivant: In HSE06 the far atoms' potential fits the model of charge −1 poorly, so its correction is less sure.", "HSE06": 1.48, "HISS": 1.94, "TASK": 1.0, "r²SCAN": 0.53}], "agreement": {"margin": 0.05, "HISS against HSE06": {"on_each_member's_sign": {"agree": 2, "disagree": 0}, "on_each_pair's_order": {"agree": 1, "disagree": 0}, "mean_difference": 0.455, "mean_absolute_difference_as_percent_of_the_mean_size": 35.7, "mean_absolute_difference_in_changes_between_members_as_percent_of_their_mean_size": 2.4}, "TASK against HSE06": {"on_each_member's_sign": {"agree": 2, "disagree": 0}, "on_each_pair's_order": {"agree": 1, "disagree": 0}, "mean_difference": -0.575, "mean_absolute_difference_as_percent_of_the_mean_size": 45.1, "mean_absolute_difference_in_changes_between_members_as_percent_of_their_mean_size": 46.3}, "r²SCAN against HSE06": {"on_each_member's_sign": {"agree": 2, "disagree": 0}, "on_each_pair's_order": {"agree": 1, "disagree": 0}, "mean_difference": -0.895, "mean_absolute_difference_as_percent_of_the_mean_size": 70.2, "mean_absolute_difference_in_changes_between_members_as_percent_of_their_mean_size": 26.8}}}, {"quantity": "the level +1/0 with the passivant, in eV over the valence edge of the material that each member names", "methods_and_checks": [{"for": ["25%: a vacancy of Ga, with amorphous InGa₃Zn₂O₈"], "about": "Plane-wave PAW DFT, with waves that fade out about a cutoff of 510 eV and end at 561, the one k-point (¼, ¼, ¼) and 0.01 eV of Gaussian smearing. The meta-GGA r²SCAN and the screened hybrid HSE06 each relaxed all the atoms, at a fixed lattice. The learned potential PET-MAD proposed the forms. Each defect is in its lowest held charge, and a group such as OH is whole unless a note says otherwise. A layer's band edges are calculated apart, in the same functional on a k-mesh, and lined up by the potential at its inner atoms. They are the bulk material's, and lack a thin layer's confinement, though a monolayer's are those of the lone sheet. A crystal's have r²SCAN's shift from spin–orbit coupling, which nothing else has, and a glass's lie in the tails of its bands. Against 10 measured activation energies of H₂'s reaction with dangling bonds and of the H's loss, with zero-point terms, HSE06 was 0.35 eV off on average (16% of their size). That missed our marks, but beat predicting no change between like cases. The others' mean misses were: HISS 0.36 eV (17%), r²SCAN 0.39 eV (18%). At the Si and Ge of a channel, its barriers counted from H₂ in the gas were on average 0.33 eV too low (21%), and its energies to free an H atom 0.48 eV too high (18%). Some of the measured barriers count from H₂ dissolved in the oxide, which could move that first error by 0.1 eV (6%) either way. Those are all in Si, SiGe, SiC or SiO₂, and no other material's, passivant's or step's energy was checked. r²SCAN's anharmonic X–H stretches were on average 2.6% from 12 measured ones, some of them on free surfaces. That failed our check, as it did no better between like cases than predicting no change. Against 10 measured levels of dangling bonds at Si and SiC under SiO₂, HSE06 was 0.58 eV off on average (28% of the gap). That failed our check, as it did no better between like cases than predicting no change. On Si its +1/0 levels were on average 0.31 eV too low (28%), and its 0/−1 levels 0.13 eV too high (12%). On SiC those of a C adatom over a second-layer C, which may not be the measured centre, were 2.01 eV too high (62%). Against 46 measured levels of main-group defects in bulk crystals, placed in the middle of such stacks' channels, HSE06 gave a value for 43, and was 0.13 eV off on average (7% of the gap). That missed our marks, but beat predicting no change between like cases. Against 24 measured levels of transition metals placed likewise, HSE06 was 0.18 eV off on average (13% of the gap). That passed our check. Against 9 measured levels in insulators, which are less surely assigned, HSE06 gave a value for 7, and was 0.54 eV off on average (8% of the insulator's calculated gap), mostly too low. That missed our marks, but beat predicting no change between like cases. Against 36 measured valence offsets at insulators, HSE06 was 0.73 eV off on average (36% of their size), mostly too low. That missed our marks, but beat predicting no change between like cases. HSE06's isotropic hyperfine couplings were a median of 22% from 9 measured ones. That missed our marks, but beat predicting no change between like cases."}, {"for": ["50%: a vacancy of Ga, with amorphous InGaZnO₄"], "about": "Plane-wave PAW DFT, with waves that fade out about a cutoff of 510 eV and end at 561, the one k-point (¼, ¼, ¼) and 0.01 eV of Gaussian smearing. The meta-GGA r²SCAN and the screened hybrid HSE06 each relaxed all the atoms, at a fixed lattice. The learned potential PET-MAD proposed the forms. Each defect is in its lowest held charge, and a group such as OH is whole unless a note says otherwise. A layer's band edges are calculated apart, in the same functional on a k-mesh, and lined up by the potential at its inner atoms. They are the bulk material's, and lack a thin layer's confinement, though a monolayer's are those of the lone sheet. A crystal's have r²SCAN's shift from spin–orbit coupling, which nothing else has, and a glass's lie in the tails of its bands. Against 10 measured activation energies of H₂'s reaction with dangling bonds and of the H's loss, with zero-point terms, HSE06 was 0.35 eV off on average (16% of their size). That missed our marks, but beat predicting no change between like cases. The others' mean misses were: HISS 0.36 eV (17%), r²SCAN 0.39 eV (18%). At the Si and Ge of a channel, its barriers counted from H₂ in the gas were on average 0.33 eV too low (21%), and its energies to free an H atom 0.48 eV too high (18%). Some of the measured barriers count from H₂ dissolved in the oxide, which could move that first error by 0.1 eV (6%) either way. Those are all in Si, SiGe, SiC or SiO₂, and no other material's, passivant's or step's energy was checked. r²SCAN's anharmonic X–H stretches were on average 2.6% from 12 measured ones, some of them on free surfaces. That failed our check, as it did no better between like cases than predicting no change. Against 10 measured levels of dangling bonds at Si and SiC under SiO₂, HSE06 was 0.58 eV off on average (28% of the gap). That failed our check, as it did no better between like cases than predicting no change. On Si its +1/0 levels were on average 0.31 eV too low (28%), and its 0/−1 levels 0.13 eV too high (12%). On SiC those of a C adatom over a second-layer C, which may not be the measured centre, were 2.01 eV too high (62%). Against 46 measured levels of main-group defects in bulk crystals, placed in the middle of such stacks' channels, HSE06 gave a value for 43, and was 0.13 eV off on average (7% of the gap). That missed our marks, but beat predicting no change between like cases. Against 24 measured levels of transition metals placed likewise, HSE06 was 0.18 eV off on average (13% of the gap). That passed our check. Against 9 measured levels in insulators, which are less surely assigned, HSE06 gave a value for 7, and was 0.54 eV off on average (8% of the insulator's calculated gap), mostly too low. That missed our marks, but beat predicting no change between like cases. Against 36 measured valence offsets at insulators, HSE06 was 0.73 eV off on average (36% of their size), mostly too low. That missed our marks, but beat predicting no change between like cases. HSE06's isotropic hyperfine couplings were a median of 22% from 9 measured ones. That missed our marks, but beat predicting no change between like cases. For amorphous Al₂O₃ on amorphous InGaZnO₄, the HSE06 barrier for holes from amorphous InGaZnO₄ into amorphous Al₂O₃, as a mean over its interfaces, is 1.21 eV (127%) under one laboratory's measurement, and has the opposite sign, so which side's band edge is the higher is probably wrong here."}], "members": [{"member": "25%: a vacancy of Ga, with amorphous InGa₃Zn₂O₈", "note": "Bare: In HSE06's charge −2 and −3 a neighbouring Zn has moved into the vacant site and left its own, which makes another defect. So a level between such a charge and another joins two different defects. Bare: In HSE06 these atoms have left their sites in the clean stack, by up to 2.0 Å: in charge 0 and −1, Zn47 and O138. The energies and levels of such a charge include that rearrangement. With the passivant: In HSE06's charge −1 and −2 a neighbouring Zn has moved into the vacant site and left its own, which makes another defect. So a level between such a charge and another joins two different defects. With the passivant: In HSE06 these atoms have left their sites in the clean stack, by up to 2.0 Å: in charge +1, O138 and O266; in charge 0, Zn47, O138 and O266. The energies and levels of such a charge include that rearrangement. With the passivant: In charge −1 and −2 the atoms ended in different forms in HSE06 and r²SCAN, so part of their difference is one of structure.", "HSE06": 1.42, "HISS": 1.96, "TASK": 0.41, "r²SCAN": 0.48}, {"member": "50%: a vacancy of Ga, with amorphous InGaZnO₄", "note": "In HSE06 these two charges are never the lowest together. In HSE06's charge +4 the passivant has left the defect's own atoms, and bonds to O246. In HSE06's charge +3 the passivant has left the defect's own atoms, and bonds to O224. In HSE06's charge +2 the passivant has left the defect's own atoms, and bonds to O224. In HSE06's charge +1 the passivant has left the defect's own atoms, and bonds to O224. In HSE06's charge 0 the passivant has left the defect's own atoms, and bonds to O246. In HSE06's charge −1 the passivant has left the defect's own atoms, and bonds to O224. Bare: In HSE06 these atoms have left their sites in the clean stack, by up to 2.6 Å: in charge +3 and +1, O268; in charge +2, O138, O266 and O268; in charge 0, O266. The energies and levels of such a charge include that rearrangement. Bare: In charge +2 and −3 the atoms ended in different forms in HSE06 and r²SCAN, so part of their difference is one of structure. Bare: In HSE06's charge +3 the stack has rebonded well beyond the defect, and an atom over 5 Å away has moved by over 1 Å. Its energy and levels include that rearrangement. Bare: In HSE06 the far atoms' potential fits the model of charge −3 poorly, so its correction is less sure. With the passivant: In HSE06 these atoms have left their sites in the clean stack, by up to 3.5 Å: in charge +4, Ga6, O266 and O268; in charge +3, Ga6 and O268; in charge +1, O266; in charge −1, Ga6. The energies and levels of such a charge include that rearrangement. With the passivant: In charge +4 the atoms ended in different forms in HSE06 and r²SCAN, so part of their difference is one of structure. With the passivant: In HSE06 the far atoms' potential fits the model of charge −1 poorly, so its correction is less sure.", "HSE06": 1.42, "HISS": 2.09, "TASK": -0.11, "r²SCAN": 0.38}], "agreement": {"margin": 0.05, "HISS against HSE06": {"on_each_member's_sign": {"agree": 2, "disagree": 0}, "on_each_pair's_order": {"agree": 0, "disagree": 0, "too_close_to_tell": 1}, "mean_difference": 0.605, "mean_absolute_difference_as_percent_of_the_mean_size": 42.6, "mean_absolute_difference_in_changes_between_members_as_percent_of_their_mean_size": null}, "TASK against HSE06": {"on_each_member's_sign": {"agree": 1, "disagree": 1}, "on_each_pair's_order": {"agree": 0, "disagree": 0, "too_close_to_tell": 1}, "mean_difference": -1.27, "mean_absolute_difference_as_percent_of_the_mean_size": 89.4, "mean_absolute_difference_in_changes_between_members_as_percent_of_their_mean_size": null}, "r²SCAN against HSE06": {"on_each_member's_sign": {"agree": 2, "disagree": 0}, "on_each_pair's_order": {"agree": 0, "disagree": 0, "too_close_to_tell": 1}, "mean_difference": -0.99, "mean_absolute_difference_as_percent_of_the_mean_size": 69.7, "mean_absolute_difference_in_changes_between_members_as_percent_of_their_mean_size": null}}}, {"quantity": "the level 0/−1 with the passivant, in eV over the valence edge of the material that each member names", "methods_and_checks": [{"for": ["25%: a vacancy of Ga, with amorphous InGa₃Zn₂O₈"], "about": "Plane-wave PAW DFT, with waves that fade out about a cutoff of 510 eV and end at 561, the one k-point (¼, ¼, ¼) and 0.01 eV of Gaussian smearing. The meta-GGA r²SCAN and the screened hybrid HSE06 each relaxed all the atoms, at a fixed lattice. The learned potential PET-MAD proposed the forms. Each defect is in its lowest held charge, and a group such as OH is whole unless a note says otherwise. A layer's band edges are calculated apart, in the same functional on a k-mesh, and lined up by the potential at its inner atoms. They are the bulk material's, and lack a thin layer's confinement, though a monolayer's are those of the lone sheet. A crystal's have r²SCAN's shift from spin–orbit coupling, which nothing else has, and a glass's lie in the tails of its bands. Against 10 measured activation energies of H₂'s reaction with dangling bonds and of the H's loss, with zero-point terms, HSE06 was 0.35 eV off on average (16% of their size). That missed our marks, but beat predicting no change between like cases. The others' mean misses were: HISS 0.36 eV (17%), r²SCAN 0.39 eV (18%). At the Si and Ge of a channel, its barriers counted from H₂ in the gas were on average 0.33 eV too low (21%), and its energies to free an H atom 0.48 eV too high (18%). Some of the measured barriers count from H₂ dissolved in the oxide, which could move that first error by 0.1 eV (6%) either way. Those are all in Si, SiGe, SiC or SiO₂, and no other material's, passivant's or step's energy was checked. r²SCAN's anharmonic X–H stretches were on average 2.6% from 12 measured ones, some of them on free surfaces. That failed our check, as it did no better between like cases than predicting no change. Against 10 measured levels of dangling bonds at Si and SiC under SiO₂, HSE06 was 0.58 eV off on average (28% of the gap). That failed our check, as it did no better between like cases than predicting no change. On Si its +1/0 levels were on average 0.31 eV too low (28%), and its 0/−1 levels 0.13 eV too high (12%). On SiC those of a C adatom over a second-layer C, which may not be the measured centre, were 2.01 eV too high (62%). Against 46 measured levels of main-group defects in bulk crystals, placed in the middle of such stacks' channels, HSE06 gave a value for 43, and was 0.13 eV off on average (7% of the gap). That missed our marks, but beat predicting no change between like cases. Against 24 measured levels of transition metals placed likewise, HSE06 was 0.18 eV off on average (13% of the gap). That passed our check. Against 9 measured levels in insulators, which are less surely assigned, HSE06 gave a value for 7, and was 0.54 eV off on average (8% of the insulator's calculated gap), mostly too low. That missed our marks, but beat predicting no change between like cases. Against 36 measured valence offsets at insulators, HSE06 was 0.73 eV off on average (36% of their size), mostly too low. That missed our marks, but beat predicting no change between like cases. HSE06's isotropic hyperfine couplings were a median of 22% from 9 measured ones. That missed our marks, but beat predicting no change between like cases."}, {"for": ["50%: a vacancy of Ga, with amorphous InGaZnO₄"], "about": "Plane-wave PAW DFT, with waves that fade out about a cutoff of 510 eV and end at 561, the one k-point (¼, ¼, ¼) and 0.01 eV of Gaussian smearing. The meta-GGA r²SCAN and the screened hybrid HSE06 each relaxed all the atoms, at a fixed lattice. The learned potential PET-MAD proposed the forms. Each defect is in its lowest held charge, and a group such as OH is whole unless a note says otherwise. A layer's band edges are calculated apart, in the same functional on a k-mesh, and lined up by the potential at its inner atoms. They are the bulk material's, and lack a thin layer's confinement, though a monolayer's are those of the lone sheet. A crystal's have r²SCAN's shift from spin–orbit coupling, which nothing else has, and a glass's lie in the tails of its bands. Against 10 measured activation energies of H₂'s reaction with dangling bonds and of the H's loss, with zero-point terms, HSE06 was 0.35 eV off on average (16% of their size). That missed our marks, but beat predicting no change between like cases. The others' mean misses were: HISS 0.36 eV (17%), r²SCAN 0.39 eV (18%). At the Si and Ge of a channel, its barriers counted from H₂ in the gas were on average 0.33 eV too low (21%), and its energies to free an H atom 0.48 eV too high (18%). Some of the measured barriers count from H₂ dissolved in the oxide, which could move that first error by 0.1 eV (6%) either way. Those are all in Si, SiGe, SiC or SiO₂, and no other material's, passivant's or step's energy was checked. r²SCAN's anharmonic X–H stretches were on average 2.6% from 12 measured ones, some of them on free surfaces. That failed our check, as it did no better between like cases than predicting no change. Against 10 measured levels of dangling bonds at Si and SiC under SiO₂, HSE06 was 0.58 eV off on average (28% of the gap). That failed our check, as it did no better between like cases than predicting no change. On Si its +1/0 levels were on average 0.31 eV too low (28%), and its 0/−1 levels 0.13 eV too high (12%). On SiC those of a C adatom over a second-layer C, which may not be the measured centre, were 2.01 eV too high (62%). Against 46 measured levels of main-group defects in bulk crystals, placed in the middle of such stacks' channels, HSE06 gave a value for 43, and was 0.13 eV off on average (7% of the gap). That missed our marks, but beat predicting no change between like cases. Against 24 measured levels of transition metals placed likewise, HSE06 was 0.18 eV off on average (13% of the gap). That passed our check. Against 9 measured levels in insulators, which are less surely assigned, HSE06 gave a value for 7, and was 0.54 eV off on average (8% of the insulator's calculated gap), mostly too low. That missed our marks, but beat predicting no change between like cases. Against 36 measured valence offsets at insulators, HSE06 was 0.73 eV off on average (36% of their size), mostly too low. That missed our marks, but beat predicting no change between like cases. HSE06's isotropic hyperfine couplings were a median of 22% from 9 measured ones. That missed our marks, but beat predicting no change between like cases. For amorphous Al₂O₃ on amorphous InGaZnO₄, the HSE06 barrier for holes from amorphous InGaZnO₄ into amorphous Al₂O₃, as a mean over its interfaces, is 1.21 eV (127%) under one laboratory's measurement, and has the opposite sign, so which side's band edge is the higher is probably wrong here."}], "members": [{"member": "25%: a vacancy of Ga, with amorphous InGa₃Zn₂O₈", "note": "In HSE06 these two charges are never the lowest together. Bare: In HSE06's charge −2 and −3 a neighbouring Zn has moved into the vacant site and left its own, which makes another defect. So a level between such a charge and another joins two different defects. Bare: In HSE06 these atoms have left their sites in the clean stack, by up to 2.0 Å: in charge 0 and −1, Zn47 and O138. The energies and levels of such a charge include that rearrangement. With the passivant: In HSE06's charge −1 and −2 a neighbouring Zn has moved into the vacant site and left its own, which makes another defect. So a level between such a charge and another joins two different defects. With the passivant: In HSE06 these atoms have left their sites in the clean stack, by up to 2.0 Å: in charge +1, O138 and O266; in charge 0, Zn47, O138 and O266. The energies and levels of such a charge include that rearrangement. With the passivant: In charge −1 and −2 the atoms ended in different forms in HSE06 and r²SCAN, so part of their difference is one of structure.", "HSE06": 2.19, "HISS": 2.65, "TASK": 0.69, "r²SCAN": 1.08}, {"member": "50%: a vacancy of Ga, with amorphous InGaZnO₄", "note": "In HSE06 these two charges are never the lowest together. In HSE06's charge +4 the passivant has left the defect's own atoms, and bonds to O246. In HSE06's charge +3 the passivant has left the defect's own atoms, and bonds to O224. In HSE06's charge +2 the passivant has left the defect's own atoms, and bonds to O224. In HSE06's charge +1 the passivant has left the defect's own atoms, and bonds to O224. In HSE06's charge 0 the passivant has left the defect's own atoms, and bonds to O246. In HSE06's charge −1 the passivant has left the defect's own atoms, and bonds to O224. Bare: In HSE06 these atoms have left their sites in the clean stack, by up to 2.6 Å: in charge +3 and +1, O268; in charge +2, O138, O266 and O268; in charge 0, O266. The energies and levels of such a charge include that rearrangement. Bare: In charge +2 and −3 the atoms ended in different forms in HSE06 and r²SCAN, so part of their difference is one of structure. Bare: In HSE06's charge +3 the stack has rebonded well beyond the defect, and an atom over 5 Å away has moved by over 1 Å. Its energy and levels include that rearrangement. Bare: In HSE06 the far atoms' potential fits the model of charge −3 poorly, so its correction is less sure. With the passivant: In HSE06 these atoms have left their sites in the clean stack, by up to 3.5 Å: in charge +4, Ga6, O266 and O268; in charge +3, Ga6 and O268; in charge +1, O266; in charge −1, Ga6. The energies and levels of such a charge include that rearrangement. With the passivant: In charge +4 the atoms ended in different forms in HSE06 and r²SCAN, so part of their difference is one of structure. With the passivant: In HSE06 the far atoms' potential fits the model of charge −1 poorly, so its correction is less sure.", "HSE06": 2.43, "HISS": 2.96, "TASK": 1.15, "r²SCAN": 1.22}], "agreement": {"margin": 0.05, "HISS against HSE06": {"on_each_member's_sign": {"agree": 2, "disagree": 0}, "on_each_pair's_order": {"agree": 1, "disagree": 0}, "mean_difference": 0.495, "mean_absolute_difference_as_percent_of_the_mean_size": 21.4, "mean_absolute_difference_in_changes_between_members_as_percent_of_their_mean_size": 29.2}, "TASK against HSE06": {"on_each_member's_sign": {"agree": 2, "disagree": 0}, "on_each_pair's_order": {"agree": 1, "disagree": 0}, "mean_difference": -1.39, "mean_absolute_difference_as_percent_of_the_mean_size": 60.2, "mean_absolute_difference_in_changes_between_members_as_percent_of_their_mean_size": 91.7}, "r²SCAN against HSE06": {"on_each_member's_sign": {"agree": 2, "disagree": 0}, "on_each_pair's_order": {"agree": 1, "disagree": 0}, "mean_difference": -1.16, "mean_absolute_difference_as_percent_of_the_mean_size": 50.2, "mean_absolute_difference_in_changes_between_members_as_percent_of_their_mean_size": 41.7}}}, {"quantity": "the level 0/−2 with the passivant, in eV over the valence edge of the material that each member names", "methods_and_checks": [{"for": ["25%: a vacancy of Ga, with amorphous InGa₃Zn₂O₈"], "about": "Plane-wave PAW DFT, with waves that fade out about a cutoff of 510 eV and end at 561, the one k-point (¼, ¼, ¼) and 0.01 eV of Gaussian smearing. The meta-GGA r²SCAN and the screened hybrid HSE06 each relaxed all the atoms, at a fixed lattice. The learned potential PET-MAD proposed the forms. Each defect is in its lowest held charge, and a group such as OH is whole unless a note says otherwise. A layer's band edges are calculated apart, in the same functional on a k-mesh, and lined up by the potential at its inner atoms. They are the bulk material's, and lack a thin layer's confinement, though a monolayer's are those of the lone sheet. A crystal's have r²SCAN's shift from spin–orbit coupling, which nothing else has, and a glass's lie in the tails of its bands. Against 10 measured activation energies of H₂'s reaction with dangling bonds and of the H's loss, with zero-point terms, HSE06 was 0.35 eV off on average (16% of their size). That missed our marks, but beat predicting no change between like cases. The others' mean misses were: HISS 0.36 eV (17%), r²SCAN 0.39 eV (18%). At the Si and Ge of a channel, its barriers counted from H₂ in the gas were on average 0.33 eV too low (21%), and its energies to free an H atom 0.48 eV too high (18%). Some of the measured barriers count from H₂ dissolved in the oxide, which could move that first error by 0.1 eV (6%) either way. Those are all in Si, SiGe, SiC or SiO₂, and no other material's, passivant's or step's energy was checked. r²SCAN's anharmonic X–H stretches were on average 2.6% from 12 measured ones, some of them on free surfaces. That failed our check, as it did no better between like cases than predicting no change. Against 10 measured levels of dangling bonds at Si and SiC under SiO₂, HSE06 was 0.58 eV off on average (28% of the gap). That failed our check, as it did no better between like cases than predicting no change. On Si its +1/0 levels were on average 0.31 eV too low (28%), and its 0/−1 levels 0.13 eV too high (12%). On SiC those of a C adatom over a second-layer C, which may not be the measured centre, were 2.01 eV too high (62%). Against 46 measured levels of main-group defects in bulk crystals, placed in the middle of such stacks' channels, HSE06 gave a value for 43, and was 0.13 eV off on average (7% of the gap). That missed our marks, but beat predicting no change between like cases. Against 24 measured levels of transition metals placed likewise, HSE06 was 0.18 eV off on average (13% of the gap). That passed our check. Against 9 measured levels in insulators, which are less surely assigned, HSE06 gave a value for 7, and was 0.54 eV off on average (8% of the insulator's calculated gap), mostly too low. That missed our marks, but beat predicting no change between like cases. Against 36 measured valence offsets at insulators, HSE06 was 0.73 eV off on average (36% of their size), mostly too low. That missed our marks, but beat predicting no change between like cases. HSE06's isotropic hyperfine couplings were a median of 22% from 9 measured ones. That missed our marks, but beat predicting no change between like cases."}, {"for": ["50%: a vacancy of Ga, with amorphous InGaZnO₄"], "about": "Plane-wave PAW DFT, with waves that fade out about a cutoff of 510 eV and end at 561, the one k-point (¼, ¼, ¼) and 0.01 eV of Gaussian smearing. The meta-GGA r²SCAN and the screened hybrid HSE06 each relaxed all the atoms, at a fixed lattice. The learned potential PET-MAD proposed the forms. Each defect is in its lowest held charge, and a group such as OH is whole unless a note says otherwise. A layer's band edges are calculated apart, in the same functional on a k-mesh, and lined up by the potential at its inner atoms. They are the bulk material's, and lack a thin layer's confinement, though a monolayer's are those of the lone sheet. A crystal's have r²SCAN's shift from spin–orbit coupling, which nothing else has, and a glass's lie in the tails of its bands. Against 10 measured activation energies of H₂'s reaction with dangling bonds and of the H's loss, with zero-point terms, HSE06 was 0.35 eV off on average (16% of their size). That missed our marks, but beat predicting no change between like cases. The others' mean misses were: HISS 0.36 eV (17%), r²SCAN 0.39 eV (18%). At the Si and Ge of a channel, its barriers counted from H₂ in the gas were on average 0.33 eV too low (21%), and its energies to free an H atom 0.48 eV too high (18%). Some of the measured barriers count from H₂ dissolved in the oxide, which could move that first error by 0.1 eV (6%) either way. Those are all in Si, SiGe, SiC or SiO₂, and no other material's, passivant's or step's energy was checked. r²SCAN's anharmonic X–H stretches were on average 2.6% from 12 measured ones, some of them on free surfaces. That failed our check, as it did no better between like cases than predicting no change. Against 10 measured levels of dangling bonds at Si and SiC under SiO₂, HSE06 was 0.58 eV off on average (28% of the gap). That failed our check, as it did no better between like cases than predicting no change. On Si its +1/0 levels were on average 0.31 eV too low (28%), and its 0/−1 levels 0.13 eV too high (12%). On SiC those of a C adatom over a second-layer C, which may not be the measured centre, were 2.01 eV too high (62%). Against 46 measured levels of main-group defects in bulk crystals, placed in the middle of such stacks' channels, HSE06 gave a value for 43, and was 0.13 eV off on average (7% of the gap). That missed our marks, but beat predicting no change between like cases. Against 24 measured levels of transition metals placed likewise, HSE06 was 0.18 eV off on average (13% of the gap). That passed our check. Against 9 measured levels in insulators, which are less surely assigned, HSE06 gave a value for 7, and was 0.54 eV off on average (8% of the insulator's calculated gap), mostly too low. That missed our marks, but beat predicting no change between like cases. Against 36 measured valence offsets at insulators, HSE06 was 0.73 eV off on average (36% of their size), mostly too low. That missed our marks, but beat predicting no change between like cases. HSE06's isotropic hyperfine couplings were a median of 22% from 9 measured ones. That missed our marks, but beat predicting no change between like cases. For amorphous Al₂O₃ on amorphous InGaZnO₄, the HSE06 barrier for holes from amorphous InGaZnO₄ into amorphous Al₂O₃, as a mean over its interfaces, is 1.21 eV (127%) under one laboratory's measurement, and has the opposite sign, so which side's band edge is the higher is probably wrong here."}], "members": [{"member": "25%: a vacancy of Ga, with amorphous InGa₃Zn₂O₈", "note": "Bare: In HSE06's charge −2 and −3 a neighbouring Zn has moved into the vacant site and left its own, which makes another defect. So a level between such a charge and another joins two different defects. Bare: In HSE06 these atoms have left their sites in the clean stack, by up to 2.0 Å: in charge 0 and −1, Zn47 and O138. The energies and levels of such a charge include that rearrangement. With the passivant: In HSE06's charge −1 and −2 a neighbouring Zn has moved into the vacant site and left its own, which makes another defect. So a level between such a charge and another joins two different defects. With the passivant: In HSE06 these atoms have left their sites in the clean stack, by up to 2.0 Å: in charge +1, O138 and O266; in charge 0, Zn47, O138 and O266. The energies and levels of such a charge include that rearrangement. With the passivant: In charge −1 and −2 the atoms ended in different forms in HSE06 and r²SCAN, so part of their difference is one of structure.", "HSE06": 1.71, "HISS": 2.21, "TASK": 0.52, "r²SCAN": 0.66}, {"member": "50%: a vacancy of Ga, with amorphous InGaZnO₄", "note": "In HSE06's charge +4 the passivant has left the defect's own atoms, and bonds to O246. In HSE06's charge +3 the passivant has left the defect's own atoms, and bonds to O224. In HSE06's charge +2 the passivant has left the defect's own atoms, and bonds to O224. In HSE06's charge +1 the passivant has left the defect's own atoms, and bonds to O224. In HSE06's charge 0 the passivant has left the defect's own atoms, and bonds to O246. In HSE06's charge −1 the passivant has left the defect's own atoms, and bonds to O224. Bare: In HSE06 these atoms have left their sites in the clean stack, by up to 2.6 Å: in charge +3 and +1, O268; in charge +2, O138, O266 and O268; in charge 0, O266. The energies and levels of such a charge include that rearrangement. Bare: In charge +2 and −3 the atoms ended in different forms in HSE06 and r²SCAN, so part of their difference is one of structure. Bare: In HSE06's charge +3 the stack has rebonded well beyond the defect, and an atom over 5 Å away has moved by over 1 Å. Its energy and levels include that rearrangement. Bare: In HSE06 the far atoms' potential fits the model of charge −3 poorly, so its correction is less sure. With the passivant: In HSE06 these atoms have left their sites in the clean stack, by up to 3.5 Å: in charge +4, Ga6, O266 and O268; in charge +3, Ga6 and O268; in charge +1, O266; in charge −1, Ga6. The energies and levels of such a charge include that rearrangement. With the passivant: In charge +4 the atoms ended in different forms in HSE06 and r²SCAN, so part of their difference is one of structure. With the passivant: In HSE06 the far atoms' potential fits the model of charge −1 poorly, so its correction is less sure.", "HSE06": 2.08, "HISS": 2.55, "TASK": 1.11, "r²SCAN": 1.15}], "agreement": {"margin": 0.05, "HISS against HSE06": {"on_each_member's_sign": {"agree": 2, "disagree": 0}, "on_each_pair's_order": {"agree": 1, "disagree": 0}, "mean_difference": 0.485, "mean_absolute_difference_as_percent_of_the_mean_size": 25.6, "mean_absolute_difference_in_changes_between_members_as_percent_of_their_mean_size": 8.1}, "TASK against HSE06": {"on_each_member's_sign": {"agree": 2, "disagree": 0}, "on_each_pair's_order": {"agree": 1, "disagree": 0}, "mean_difference": -1.08, "mean_absolute_difference_as_percent_of_the_mean_size": 57.0, "mean_absolute_difference_in_changes_between_members_as_percent_of_their_mean_size": 59.5}, "r²SCAN against HSE06": {"on_each_member's_sign": {"agree": 2, "disagree": 0}, "on_each_pair's_order": {"agree": 1, "disagree": 0}, "mean_difference": -0.99, "mean_absolute_difference_as_percent_of_the_mean_size": 52.2, "mean_absolute_difference_in_changes_between_members_as_percent_of_their_mean_size": 32.4}}}, {"quantity": "the level −1/−2 with the passivant, in eV over the valence edge of the material that each member names", "methods_and_checks": [{"for": ["25%: a vacancy of Ga, with amorphous InGa₃Zn₂O₈"], "about": "Plane-wave PAW DFT, with waves that fade out about a cutoff of 510 eV and end at 561, the one k-point (¼, ¼, ¼) and 0.01 eV of Gaussian smearing. The meta-GGA r²SCAN and the screened hybrid HSE06 each relaxed all the atoms, at a fixed lattice. The learned potential PET-MAD proposed the forms. Each defect is in its lowest held charge, and a group such as OH is whole unless a note says otherwise. A layer's band edges are calculated apart, in the same functional on a k-mesh, and lined up by the potential at its inner atoms. They are the bulk material's, and lack a thin layer's confinement, though a monolayer's are those of the lone sheet. A crystal's have r²SCAN's shift from spin–orbit coupling, which nothing else has, and a glass's lie in the tails of its bands. Against 10 measured activation energies of H₂'s reaction with dangling bonds and of the H's loss, with zero-point terms, HSE06 was 0.35 eV off on average (16% of their size). That missed our marks, but beat predicting no change between like cases. The others' mean misses were: HISS 0.36 eV (17%), r²SCAN 0.39 eV (18%). At the Si and Ge of a channel, its barriers counted from H₂ in the gas were on average 0.33 eV too low (21%), and its energies to free an H atom 0.48 eV too high (18%). Some of the measured barriers count from H₂ dissolved in the oxide, which could move that first error by 0.1 eV (6%) either way. Those are all in Si, SiGe, SiC or SiO₂, and no other material's, passivant's or step's energy was checked. r²SCAN's anharmonic X–H stretches were on average 2.6% from 12 measured ones, some of them on free surfaces. That failed our check, as it did no better between like cases than predicting no change. Against 10 measured levels of dangling bonds at Si and SiC under SiO₂, HSE06 was 0.58 eV off on average (28% of the gap). That failed our check, as it did no better between like cases than predicting no change. On Si its +1/0 levels were on average 0.31 eV too low (28%), and its 0/−1 levels 0.13 eV too high (12%). On SiC those of a C adatom over a second-layer C, which may not be the measured centre, were 2.01 eV too high (62%). Against 46 measured levels of main-group defects in bulk crystals, placed in the middle of such stacks' channels, HSE06 gave a value for 43, and was 0.13 eV off on average (7% of the gap). That missed our marks, but beat predicting no change between like cases. Against 24 measured levels of transition metals placed likewise, HSE06 was 0.18 eV off on average (13% of the gap). That passed our check. Against 9 measured levels in insulators, which are less surely assigned, HSE06 gave a value for 7, and was 0.54 eV off on average (8% of the insulator's calculated gap), mostly too low. That missed our marks, but beat predicting no change between like cases. Against 36 measured valence offsets at insulators, HSE06 was 0.73 eV off on average (36% of their size), mostly too low. That missed our marks, but beat predicting no change between like cases. HSE06's isotropic hyperfine couplings were a median of 22% from 9 measured ones. That missed our marks, but beat predicting no change between like cases."}, {"for": ["50%: a vacancy of Ga, with amorphous InGaZnO₄"], "about": "Plane-wave PAW DFT, with waves that fade out about a cutoff of 510 eV and end at 561, the one k-point (¼, ¼, ¼) and 0.01 eV of Gaussian smearing. The meta-GGA r²SCAN and the screened hybrid HSE06 each relaxed all the atoms, at a fixed lattice. The learned potential PET-MAD proposed the forms. Each defect is in its lowest held charge, and a group such as OH is whole unless a note says otherwise. A layer's band edges are calculated apart, in the same functional on a k-mesh, and lined up by the potential at its inner atoms. They are the bulk material's, and lack a thin layer's confinement, though a monolayer's are those of the lone sheet. A crystal's have r²SCAN's shift from spin–orbit coupling, which nothing else has, and a glass's lie in the tails of its bands. Against 10 measured activation energies of H₂'s reaction with dangling bonds and of the H's loss, with zero-point terms, HSE06 was 0.35 eV off on average (16% of their size). That missed our marks, but beat predicting no change between like cases. The others' mean misses were: HISS 0.36 eV (17%), r²SCAN 0.39 eV (18%). At the Si and Ge of a channel, its barriers counted from H₂ in the gas were on average 0.33 eV too low (21%), and its energies to free an H atom 0.48 eV too high (18%). Some of the measured barriers count from H₂ dissolved in the oxide, which could move that first error by 0.1 eV (6%) either way. Those are all in Si, SiGe, SiC or SiO₂, and no other material's, passivant's or step's energy was checked. r²SCAN's anharmonic X–H stretches were on average 2.6% from 12 measured ones, some of them on free surfaces. That failed our check, as it did no better between like cases than predicting no change. Against 10 measured levels of dangling bonds at Si and SiC under SiO₂, HSE06 was 0.58 eV off on average (28% of the gap). That failed our check, as it did no better between like cases than predicting no change. On Si its +1/0 levels were on average 0.31 eV too low (28%), and its 0/−1 levels 0.13 eV too high (12%). On SiC those of a C adatom over a second-layer C, which may not be the measured centre, were 2.01 eV too high (62%). Against 46 measured levels of main-group defects in bulk crystals, placed in the middle of such stacks' channels, HSE06 gave a value for 43, and was 0.13 eV off on average (7% of the gap). That missed our marks, but beat predicting no change between like cases. Against 24 measured levels of transition metals placed likewise, HSE06 was 0.18 eV off on average (13% of the gap). That passed our check. Against 9 measured levels in insulators, which are less surely assigned, HSE06 gave a value for 7, and was 0.54 eV off on average (8% of the insulator's calculated gap), mostly too low. That missed our marks, but beat predicting no change between like cases. Against 36 measured valence offsets at insulators, HSE06 was 0.73 eV off on average (36% of their size), mostly too low. That missed our marks, but beat predicting no change between like cases. HSE06's isotropic hyperfine couplings were a median of 22% from 9 measured ones. That missed our marks, but beat predicting no change between like cases. For amorphous Al₂O₃ on amorphous InGaZnO₄, the HSE06 barrier for holes from amorphous InGaZnO₄ into amorphous Al₂O₃, as a mean over its interfaces, is 1.21 eV (127%) under one laboratory's measurement, and has the opposite sign, so which side's band edge is the higher is probably wrong here."}], "members": [{"member": "25%: a vacancy of Ga, with amorphous InGa₃Zn₂O₈", "note": "In HSE06 these two charges are never the lowest together. Bare: In HSE06's charge −2 and −3 a neighbouring Zn has moved into the vacant site and left its own, which makes another defect. So a level between such a charge and another joins two different defects. Bare: In HSE06 these atoms have left their sites in the clean stack, by up to 2.0 Å: in charge 0 and −1, Zn47 and O138. The energies and levels of such a charge include that rearrangement. With the passivant: In HSE06's charge −1 and −2 a neighbouring Zn has moved into the vacant site and left its own, which makes another defect. So a level between such a charge and another joins two different defects. With the passivant: In HSE06 these atoms have left their sites in the clean stack, by up to 2.0 Å: in charge +1, O138 and O266; in charge 0, Zn47, O138 and O266. The energies and levels of such a charge include that rearrangement. With the passivant: In charge −1 and −2 the atoms ended in different forms in HSE06 and r²SCAN, so part of their difference is one of structure.", "HSE06": 1.23, "HISS": 1.78, "TASK": 0.34, "r²SCAN": 0.24}, {"member": "50%: a vacancy of Ga, with amorphous InGaZnO₄", "note": "In HSE06 these two charges are never the lowest together. In HSE06's charge +4 the passivant has left the defect's own atoms, and bonds to O246. In HSE06's charge +3 the passivant has left the defect's own atoms, and bonds to O224. In HSE06's charge +2 the passivant has left the defect's own atoms, and bonds to O224. In HSE06's charge +1 the passivant has left the defect's own atoms, and bonds to O224. In HSE06's charge 0 the passivant has left the defect's own atoms, and bonds to O246. In HSE06's charge −1 the passivant has left the defect's own atoms, and bonds to O224. Bare: In HSE06 these atoms have left their sites in the clean stack, by up to 2.6 Å: in charge +3 and +1, O268; in charge +2, O138, O266 and O268; in charge 0, O266. The energies and levels of such a charge include that rearrangement. Bare: In charge +2 and −3 the atoms ended in different forms in HSE06 and r²SCAN, so part of their difference is one of structure. Bare: In HSE06's charge +3 the stack has rebonded well beyond the defect, and an atom over 5 Å away has moved by over 1 Å. Its energy and levels include that rearrangement. Bare: In HSE06 the far atoms' potential fits the model of charge −3 poorly, so its correction is less sure. With the passivant: In HSE06 these atoms have left their sites in the clean stack, by up to 3.5 Å: in charge +4, Ga6, O266 and O268; in charge +3, Ga6 and O268; in charge +1, O266; in charge −1, Ga6. The energies and levels of such a charge include that rearrangement. With the passivant: In charge +4 the atoms ended in different forms in HSE06 and r²SCAN, so part of their difference is one of structure. With the passivant: In HSE06 the far atoms' potential fits the model of charge −1 poorly, so its correction is less sure.", "HSE06": 1.74, "HISS": 2.14, "TASK": 1.08, "r²SCAN": 1.08}], "agreement": {"margin": 0.05, "HISS against HSE06": {"on_each_member's_sign": {"agree": 2, "disagree": 0}, "on_each_pair's_order": {"agree": 1, "disagree": 0}, "mean_difference": 0.475, "mean_absolute_difference_as_percent_of_the_mean_size": 32.0, "mean_absolute_difference_in_changes_between_members_as_percent_of_their_mean_size": 29.4}, "TASK against HSE06": {"on_each_member's_sign": {"agree": 2, "disagree": 0}, "on_each_pair's_order": {"agree": 1, "disagree": 0}, "mean_difference": -0.775, "mean_absolute_difference_as_percent_of_the_mean_size": 52.2, "mean_absolute_difference_in_changes_between_members_as_percent_of_their_mean_size": 45.1}, "r²SCAN against HSE06": {"on_each_member's_sign": {"agree": 2, "disagree": 0}, "on_each_pair's_order": {"agree": 1, "disagree": 0}, "mean_difference": -0.825, "mean_absolute_difference_as_percent_of_the_mean_size": 55.6, "mean_absolute_difference_in_changes_between_members_as_percent_of_their_mean_size": 64.7}}}]}